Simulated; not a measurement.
{"formula": "Sr2In", "space_group": "Cmcm", "property": "electric field gradients and quadrupole couplings", "method": {"name": "r²SCAN", "program": "dft", "known_error": "These runs use the DFT code's usual PAW data, as the ground state did."}, "notes": ["The gradients are for atoms at rest. Vzz is the tensor's principal value of largest size. A coupling is the size of eQVzz/h, for the isotope's tabulated quadrupole moment Q (Stone, IAEA, INDC(NDS)-0833, 2021). A site's number counts its element's sites in the structure's order.", "Spin–orbit coupling is left out, which can move the gradients at and beside In. In our tests it moved some heavy elements' by next to nothing, and Bi's in Bi₂Se₃ by over half.", "The gradients are those of the magnetic state, whose order, uneven filling of the orbitals or slight distortion can give a site a gradient or an asymmetry that the structure's symmetry forbids. Where it makes a site's atoms differ, the largest is given. An NQR line leaves out the hyperfine field of that order, which would split it."], "caution": "Some of these results are doubtful; see the notes after them.", "structure": {"cell": {"a": 4.19, "b": 19.338, "c": 5.969}, "sites": [["Sr", "4c", 0, 0.0735, 0.25], ["Sr", "4c", 0, 0.788, 0.25], ["In", "4c", 0, 0.4274, 0.25]], "relaxed_in": "r²SCAN", "starting_structure": "a calculated one from the Alexandria database"}, "values": {"sites": {"Sr1": {"Vzz_1e21_V_per_m2": -0.65, "asymmetry": 0.32, "isotope": "87Sr", "quadrupole_coupling_size_MHz": 4.78, "highest_NQR_line_MHz": 0.791}, "Sr2": {"Vzz_1e21_V_per_m2": 4.85, "asymmetry": 0.0, "isotope": "87Sr", "quadrupole_coupling_size_MHz": 35.8, "highest_NQR_line_MHz": 5.96}, "In": {"Vzz_1e21_V_per_m2": 1.11, "asymmetry": 0.37, "Vzz_axis": "along a", "isotope": "115In", "quadrupole_coupling_size_MHz": 20.7, "highest_NQR_line_MHz": 3.4}}}, "ground_state": {"method": "r²SCAN", "program": "dft", "energy_above_hull_meV_per_atom": 87, "magnetic_order": "ferromagnetic", "kind_of_order_is_decided_in_this_method": false}, "notes_on_the_results": {"notes": ["At In, a coarser mesh of k-points changes the gradient by 24%.", "At Sr1 and Sr2, a coarser mesh of k-points may change the gradient by up to a quarter, or by 0.04 × 10²¹ V/m² where it is small.", "The remaining notes are on the crystal's structure and ground state.", "Another structure of this formula, one built by analogy with a form of Eu₂In, in space group Pnma, lies 79 meV per atom below the crystal.", "DFT often gives a metal weak moments that the real one lacks, so this one's may not be real."]}, "run_times": {"this_property": ["r²SCAN single point with electric field gradients (6 atoms, 1,800 k-points, spin-polarised): 1.8 min on 16 vCPUs (Intel Xeon).", "r²SCAN single point with electric field gradients on a coarser k-mesh as a check (6 atoms, 900 k-points, spin-polarised): 2.1 min on 4 vCPUs (Intel Xeon).", "Together these used 36 vCPU-minutes."]}}